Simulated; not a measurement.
{"title": "Diffusion of Ni through β-Ta, as an interstitial", "series": ["Guests in β-Ta, between the sites", "Ni in elemental metals, between the sites"], "method": "Plane-wave PAW DFT in our DFT code, in a neutral periodic cell of the ideal crystal, of fixed size, at 0 K, with no zero-point energy or spin–orbit coupling. The learned potential PET-OMat-S 1.0 proposed starting structures, and gives none of the values. r²SCAN relaxed them with quicker settings: a 2×2×2 k-mesh, a smearing of 0.2 eV, coarser grids, larger cores for a host's late metals, and plane waves that fade out around 390 eV. r²SCAN's energies are single points at those structures, on a 5×5×5 mesh (interpolated from a coarser one) with that cutoff at 510 eV and a search for lower electronic and magnetic states, and are extrapolated from a smearing of 0.1 eV to none. PBEsol, RPBE and optB86b-vdW gave single points on the coarse mesh, with spin only where r²SCAN has moments and with those structures stretched to each one's own lattice, and take r²SCAN's correction for the mesh. Tantalum has 13 valence electrons.", "search": "The potential found 12 forms and tried 61 paths between them. r²SCAN then made 21 relaxations, screened the saddles that could matter by single points, and made 16 climbing-image elastic bands, from bent starts. No saddle's vibrations were calculated. The search lets the guest push out a host atom that stays near, but adds no other defect to the ideal crystal. This is diffusion through the perfect lattice, while in a real film grain boundaries are often much faster.", "definitions": "The migration barrier is the highest saddle of the lowest path found on which the guest can travel without end, over the defect's lowest form. The highest saddle over the guest's own element is the solution energy plus the barrier. The guest comes from face-centred cubic Ni, whose atoms' moments, in μB, are 0.7 in r²SCAN, 0.6 in PBEsol, 0.7 in RPBE and 0.6 in optB86b-vdW. A relaxation volume is by how much the defect would swell the crystal at a fixed shape (which the bulk modulus also assumes), and directions are on the conventional cell's three axes.", "known_errors": "Against measurements, the main method's activation energies, by the lower of both routes, were 24% off on average (0.28 eV, and at worst 56% too low, for Ni in Zr) for 5 fast diffusers in Ti and Zr. Differences between guests in one host were off by 0.26 eV, which is 26% of their mean size, and 6 of the 6 over 0.3 eV had the right sign. That misses our mark for the values. The barrier wasn't checked apart from the other terms. In tests, a final mesh 1.6 times as dense moved 9 barriers by 0.01 eV on average (0.4% of their size, and 0.03 eV at most), and 21 vacancies' formation energies by 0.03 eV on average (1.4% of their size, and 0.13 eV at most). Cells of twice the size moved 14 barriers by 0.09 eV on average (3.0% of their size, and 0.39 eV at most), and 12 vacancies' formation energies by 0.07 eV on average (2.3% of their size, and 0.29 eV at most). VASP in our DFT code's place moved 7 barriers by 0.01 eV on average (0.3% of their size, and 0.02 eV at most), and 4 vacancies' formation energies by 0.01 eV on average (0.3% of their size, and 0.02 eV at most). The search can miss a lower path or form. Of 53 routes that a test searched again, twice as hard and with other potentials, 4 ended with a saddle or a resting form over 0.1 eV lower, and 2 with one that much higher, by up to 23% of the barrier. ", "doubts": ["Some of these results are doubtful; see the notes after them."], "host": {"name": "β-Ta", "structure": "σ type (the β phase)", "space_group": "P4_2/mnm (136)", "r²SCAN lattice constants, Å": [10.209, 10.209, 5.304], "r²SCAN bulk modulus, GPa": 203, "supercell": "120 sites, at least 14.44 Å from their images"}, "values": {"migration barrier, eV": {"r²SCAN": 1.07, "PBEsol": 1.03, "RPBE": 0.97, "optB86b-vdW": 1.01}, "solution energy, eV": {"r²SCAN": 1.42, "PBEsol": 1.38, "RPBE": 1.4, "optB86b-vdW": 1.33}, "highest saddle over the guest's own element, eV": {"r²SCAN": 2.48, "PBEsol": 2.41, "RPBE": 2.37, "optB86b-vdW": 2.34}, "highest saddle over the guest on a host's site, eV": {"r²SCAN": 2.78, "PBEsol": 2.86, "RPBE": 2.73, "optB86b-vdW": 2.78}, "directions": "That barrier is for travel along [0 0 1] or any equivalent.", "migration barrier in all three dimensions (an upper bound), eV": {"r²SCAN": 1.12, "PBEsol": 1.06, "RPBE": 1.01, "optB86b-vdW": 1.03}, "agreement": "r²SCAN, PBEsol, RPBE and optB86b-vdW put the migration barrier from 0.97 to 1.07 eV, a spread of 9% of r²SCAN's value."}, "rates": {"about": "Each is log₁₀ of a rate in s⁻¹, as ν exp(−E/kT) with that functional's energy. ν is 2.6 THz, the frequency in a sine-shaped well of the limiting hop's r²SCAN height, length and mass. That leaves out the entropy and the number of equivalent hops, which can add two or more decades, and an error of 0.1 eV is 0.75 decades at 400 °C.", "one interstitial's passages over the highest saddle": {"100 °C": {"r²SCAN": -2.0, "PBEsol": -1.5, "RPBE": -0.7, "optB86b-vdW": -1.2}, "400 °C": {"r²SCAN": 4.4, "PBEsol": 4.7, "RPBE": 5.2, "optB86b-vdW": 4.9}, "800 °C": {"r²SCAN": 7.4, "PBEsol": 7.6, "RPBE": 7.9, "optB86b-vdW": 7.7}}}, "the lowest form, in r²SCAN": {"form": "The guest lies off the sites, 1.75 Å from the nearest.", "guest's nearest atoms' distances, Å": {"Ta": [2.24, 2.33, 2.33, 2.52, 2.53]}, "guest's Bader charge, e": -1.41, "guest's Bader volume, Å³": 15.2, "guest's moment, μB": 0.0, "relaxation volume, Å³": 12.7, "atoms around the guest (x y z from it, Å)": "Ta 1.59 -1.57 0.00; Ta -1.24 1.26 -1.51; Ta -1.24 1.26 1.51; Ta -1.42 -2.08 0.00; Ta 2.09 1.44 0.00; Ta -0.35 -1.57 2.60; Ta -0.35 -1.57 -2.60; Ta 1.59 0.36 2.60; Ta 1.59 0.36 -2.60; Ta -3.46 0.13 0.00; Ta -0.11 3.49 0.00"}, "the highest saddle, in r²SCAN": {"on a hop in which": "the guest moves 2.96 Å and an atom of Ta moves 1.14 Å", "guest's nearest atoms' distances, Å": {"Ta": [2.21, 2.33, 2.35, 2.43, 2.47]}, "guest's Bader charge, e": -1.33, "guest's Bader volume, Å³": 14.8, "guest's moment, μB": 0.0, "relaxation volume, Å³": 15.2, "atoms around the guest (x y z from it, Å)": "Ta -2.05 0.82 -0.16; Ta 1.78 0.09 1.50; Ta 1.33 1.19 -1.53; Ta -0.59 -1.98 1.27; Ta 0.61 -1.78 -1.59; Ta -1.42 0.60 2.52; Ta -1.35 0.57 -2.71; Ta 0.78 2.75 1.25"}, "path": {"about": "Energies here are r²SCAN's with the quicker settings, over form A, which is the lowest with the final ones. These hops can be repeated without end, and each round advances the guest by 5.3 Å along [0 0 1] on average.", "forms": {"A": {"energy, eV": 0.0, "form": "The guest lies off the sites, 1.75 Å from the nearest."}, "B": {"energy, eV": 0.86, "form": "The guest lies off the sites, 1.41 Å from the nearest. Empty or shared site: Ta (1.4 Å from the guest). An atom of Ta lies off the sites, 2.19 Å from the guest."}, "C": {"energy, eV": 0.19, "form": "The guest lies off the sites, 1.81 Å from the nearest."}}, "hops": [{"from": "A", "to": "B", "in which": "the guest moves 2.96 Å and an atom of Ta moves 1.14 Å", "top, eV": 1.05}, {"from": "B", "to": "C", "in which": "the guest moves 1.47 Å", "top, eV": 0.85}, {"from": "C", "to": "B", "in which": "the guest moves 1.47 Å", "top, eV": 0.85}, {"from": "B", "to": "A", "in which": "the guest moves 2.96 Å and an atom of Ta moves 1.14 Å", "top, eV": 1.05}]}, "notes_on_the_results": {"doubts": ["The search stopped with hops still untried that might give a lower path."]}, "run_times": ["r²SCAN relaxation of the perfect supercell, in our DFT code (120 atoms): 214 s on 16 vCPUs (AMD EPYC).", "r²SCAN single points at the full cutoff, on the fine mesh with a search for lower electronic states, and on the coarse mesh, in our DFT code, 2 runs (120 to 121 atoms): 2,134 to 5,437 s each on 16 vCPUs (AMD EPYC, Intel Xeon).", "single points in PBEsol, RPBE, optB86b-vdW, in our DFT code, 2 runs (120 to 121 atoms): 274 to 2,018 s each on 8 vCPUs (AMD EPYC, AMD EPYC 9755).", "relaxations of a reference crystal or molecule in each functional, in our DFT code, 6 runs (1 to 30 atoms): 5 to 160 s each on 8 vCPUs (AMD EPYC).", "a search for forms and paths with the learned potential PET-OMat-S 1.0, which only proposes structures (121 atoms): 612 s on 8 vCPUs (AMD EPYC).", "a stretch of the search for the lowest path, which is many r²SCAN relaxations and elastic bands, in our DFT code, 10 runs (121 atoms): 2,156 to 6,004 s each on 16 vCPUs (AMD EPYC, Intel Xeon).", "r²SCAN single points at the full cutoff, on the fine mesh with a search for lower electronic states, and on the coarse mesh, in our DFT code, 4 runs (121 atoms): 896 to 1,406 s each on 32 vCPUs (AMD EPYC, AMD EPYC 9755)."]}